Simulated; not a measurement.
{"formula": "CuSnF6", "space_group": "P-1", "property": "Bader charges", "method": {"name": "r²SCAN, with Bader's analysis of the density", "program": "our DFT code", "known_error": "In our tests on over 100 crystals, our DFT code's and VASP's mean charges of an element differed by 0.01 e in the median, and by about 0.3 e at most, in perchlorates, where our DFT code's match a calculation with all the electrons."}, "notes": ["A Bader charge is not an oxidation state: in a salt it's usually smaller, and in an alloy it also counts how the atoms share the space.", "Our own script averages the atoms' charges, and gives any maximum of the density on a bond between two like atoms of a non-metal or metalloid to those atoms.", "The values leave out spin–orbit coupling.", "The remaining notes are on the crystal's structure and ground state.", "r²SCAN can choose the wrong magnetic order, or give one to a crystal that really has none."], "caution": "The crystal's structure or ground state is in some doubt; see the notes after the results.", "values": {"mean_charges_e": {"Cu": 1.49, "Sn": 2.86, "F": -0.72}, "mean_basin_volumes_Å3": {"Cu": 8.8, "Sn": 9.3, "F": 14.5}}, "structure": {"cell": {"a": 5.024, "b": 5.081, "c": 5.405, "alpha": 63.18, "beta": 89.67, "gamma": 62.09}, "sites": [["Cu", "1a", 0, 0, 0], ["Sn", "1f", 0.5, 0, 0.5], ["F", "2i", 0.1216, 0.1245, 0.2482], ["F", "2i", 0.2431, 0.1372, 0.7515], ["F", "2i", 0.4059, 0.4702, 0.2645]], "relaxed_in": "r²SCAN", "starting_structure": "a calculated one from the Materials Project"}, "ground_state": {"method": "r²SCAN", "program": "our DFT code", "energy_above_hull_meV_per_atom": 0, "magnetic_order": "antiferromagnetic", "kind_of_order_is_decided_in_this_method": false}, "notes_on_the_results": {"notes": ["The remaining notes are on the crystal's structure and ground state.", "The crystal's relaxation began in space group R-3 with 8 atoms in the primitive cell, and didn't keep that symmetry.", "The magnetic order is undecided, since the lowest states are too close to rank with confidence.", "Without a U, the gap in r²SCAN of a compound with moments on an open d shell can be several times too narrow."]}, "run_times": {"this_property": ["Our DFT code, r²SCAN single point with Bader charges (16 atoms, 256 k-points, spin-polarised): 46 s on 16 vCPUs (AMD EPYC)."]}}